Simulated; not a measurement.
{"formula": "BaCd2Ge2", "space_group": "I4/mmm", "property": "orbital make-up of the electronic states", "method": {"name": "r²SCAN, with Löwdin's projections of the states", "program": "our DFT code", "known_error": "In our tests on 61 crystals, our DFT code and VASP agreed within 0.05 eV on a centre and 1 point on a share nine times in ten, but another choice of orbitals often changes a share by 10 to 60% of itself, and typically moves a centre by 0.1 eV, or by 0.3 for an early metal's d and 0.7 for a metal's p."}, "notes": ["Our DFT code projects the states on free atoms' orbitals, made orthogonal by Löwdin's method, and our own script averages over energy, so counts and shares are approximate.", "A shell's centre is the mean energy of the middle 80% of its filled states, over all its element's atoms, and its marks are the means around their 10% and 90% points. Its count includes its share of the bonds, so a formally empty shell has one too.", "In our tests against measurement (in arXiv:1505.05245 and arXiv:2007.11150), r²SCAN put the d states of Zn and Cd 1.6 to 3.2 eV too high.", "Energies are from the Fermi level, and states are counted down to −17 eV. A shell may have gaps between its marks, so its centre is a mean and needn't be a level. Weight in a distant band can pull a mark far out, and the centre too.", "Densities of states are of both spins, and are converged to about 5%, except beside narrow peaks and in dips. Those at the Fermi level are averaged over about 0.1 eV, so beside a steep edge they take in its tail.", "The rest of the states lies in shells that aren't named, such as most elements' outer s, or in no orbital, as between the atoms. Most metals' empty p shells aren't projected on, so their neighbours' counts and shares take in part of that weight.", "The empty d shell of Ba is projected on for the shares, and not for the counts.", "The d shell of Ba is wide enough to take in part of the neighbours' states, so its weight at the Fermi level can be too high.", "These states are calculated without spin–orbit coupling, which would split Ba 5p."], "structure": {"cell": {"a": 4.741, "c": 11.179}, "sites": [["Ba", "2a", 0, 0, 0], ["Cd", "4d", 0, 0.5, 0.25], ["Ge", "4e", 0, 0, 0.386]], "relaxed_in": "r²SCAN", "starting_structure": "a measured one from the Crystallography Open Database"}, "values": {"filled_shells": {"Ba 5p": {"electrons_per_atom": 6.0, "centre_eV": -14.28, "lower_mark_eV": -14.4, "upper_mark_eV": -13.7}, "Cd 4d": {"electrons_per_atom": 10.0, "centre_eV": -9.57, "lower_mark_eV": -10.1, "upper_mark_eV": -9.2}, "Ge 4s": {"electrons_per_atom": 1.7, "centre_eV": -8.81, "lower_mark_eV": -10.8, "upper_mark_eV": -4.1}, "Ge 4p": {"electrons_per_atom": 3.8, "centre_eV": -2.86, "lower_mark_eV": -6.9, "upper_mark_eV": -1.0}}, "states_at_the_fermi_level_per_eV_per_atom": 0.17, "mean_states_per_eV_per_atom_in_ranges_from_the_fermi_level": {"−1.5 to 0 eV": 0.27, "−0.3 to 0 eV": 0.18, "0 to 0.3 eV": 0.33, "0 to 1.5 eV": 0.39}, "shares_at_the_fermi_level_percent": {"Ge 4p": 44, "Ba 5d": 24, "Ge 4s": 7, "Cd 4d": 2, "the rest": 24}, "states_at_the_fermi_level_per_eV_per_atom_of_its_element": {"Ba 5d": 0.21, "Cd 4d": 0.007, "Ge 4s": 0.028, "Ge 4p": 0.19}}, "ground_state": {"method": "r²SCAN", "program": "our DFT code", "energy_above_hull_meV_per_atom": 0, "magnetic_order": "none"}, "notes_on_the_results": {"notes": ["Within 1.5 eV of the Fermi level the density of states, per eV and atom and averaged over about 0.1 eV, is highest (0.50) at +0.30 eV. Within 1.5 eV of the Fermi level it is lowest (0.16) at −0.05 eV."]}, "run_times": {"this_property": ["Our DFT code, r²SCAN single point with density of states, 2 runs (5 atoms, 8×8×8 k-mesh, 15×15×15 k-mesh for the density of states): 28 to 29 s each on 4 vCPUs (AMD EPYC).", "Of these, the runs added for the analysis of the shells (methods run: r²SCAN) used 1.9 vCPU-minutes.", "Of these, the runs added for the analysis of the Fermi level (methods run: r²SCAN) used 1.9 vCPU-minutes.", "A calculation may also rest on runs that weren't added for it."]}}